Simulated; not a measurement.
{"formula": "La4IrPd", "space_group": "C2/c", "property": "orbital make-up of the electronic states", "method": {"name": "r²SCAN, with Löwdin's projections of the states", "program": "our DFT code", "known_error": "In our tests on 61 crystals, our DFT code and VASP agreed within 0.05 eV on a centre and 1 point on a share nine times in ten, but another choice of orbitals often changes a share by 10 to 60% of itself, and typically moves a centre by 0.1 eV, or by 0.3 for an early metal's d and 0.7 for a metal's p."}, "notes": ["Our DFT code projects the states on free atoms' orbitals, made orthogonal by Löwdin's method, and our own script averages over energy, so counts and shares are approximate.", "A shell's centre is the mean energy of the middle 80% of its filled states, over all its element's atoms, and its marks are the means around their 10% and 90% points. Its count includes its share of the bonds, so a formally empty shell has one too.", "Energies are from the Fermi level, and states are counted down to −12 eV, or −17 for La 5d. A shell may have gaps between its marks, so its centre is a mean and needn't be a level. Weight in a distant band can pull a mark far out, and the centre too.", "Densities of states are of both spins, and are converged to about 5%, except beside narrow peaks and in dips. Those at the Fermi level are averaged over about 0.1 eV, so beside a steep edge they take in its tail.", "The rest of the states lies in shells that aren't named, such as most elements' outer s, or in no orbital, as between the atoms. Most metals' empty p shells aren't projected on, so their neighbours' counts and shares take in part of that weight.", "The d shell of La is wide enough to take in part of the neighbours' states, so its weight in the filled states and at the Fermi level can be too high.", "The f shell of La is empty in the free atom, so its count is mixed in from other states, and its weight in the filled states and at the Fermi level depends much on the projection.", "These states are calculated without spin–orbit coupling, which would split Ir 5d."], "values": {"filled_shells": {"La 5d": {"electrons_per_atom": 2.1, "centre_eV": -1.75, "lower_mark_eV": -3.7, "upper_mark_eV": -0.2}, "La 4f": {"electrons_per_atom": 0.2, "centre_eV": -2.15, "lower_mark_eV": -3.7, "upper_mark_eV": -0.2}, "Ir 5d": {"electrons_per_atom": 7.9, "centre_eV": -2.9, "lower_mark_eV": -3.4, "upper_mark_eV": -2.4}, "Pd 4d": {"electrons_per_atom": 9.2, "centre_eV": -3.69, "lower_mark_eV": -3.9, "upper_mark_eV": -3.2}}, "states_at_the_fermi_level_per_eV_per_atom": 1.05, "mean_states_per_eV_per_atom_in_ranges_from_the_fermi_level": {"−1.5 to 0 eV": 0.74, "−0.3 to 0 eV": 1.09, "0 to 0.3 eV": 1.04, "0 to 1.5 eV": 1.3}, "shares_at_the_fermi_level_percent": {"La 5d": 73, "La 4f": 6, "Ir 5d": 3, "Pd 4d": 2, "the rest": 16}, "states_at_the_fermi_level_per_eV_per_atom_of_its_element": {"La 5d": 1.14, "La 4f": 0.1, "Ir 5d": 0.19, "Pd 4d": 0.098}}, "structure": {"cell": {"a": 8.646, "b": 15.227, "c": 7.249, "beta": 126.28}, "sites": [["La", "8f", 0.2276, 0.2129, 0.2307], ["La", "8f", 0.2425, 0.0391, 0.7455], ["Ir", "4e", 0, 0.0911, 0.25], ["Pd", "4e", 0, 0.5992, 0.25]], "relaxed_in": "r²SCAN", "starting_structure": "a calculated one from the Alexandria database"}, "ground_state": {"method": "r²SCAN", "program": "our DFT code", "energy_above_hull_meV_per_atom": 58, "magnetic_order": "none"}, "notes_on_the_results": {"notes": ["Within 1.5 eV of the Fermi level the density of states, per eV and atom and averaged over about 0.1 eV, is highest (2.09) at the upper end of that range. Within 1.5 eV of the Fermi level it is lowest (0.42) at the lower end of that range."]}, "run_times": {"this_property": ["Our DFT code, r²SCAN single point with density of states (12 atoms, 6×6×6 k-mesh, 11×11×11 k-mesh for the density of states): 3.5 min on 16 vCPUs (Intel Xeon)."]}}